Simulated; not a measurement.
{"formula": "BaAg2BiP", "space_group": "P4/nmm", "property": "orbital make-up of the electronic states", "method": {"name": "r²SCAN+rVV10, with Löwdin's projections of the states", "program": "our DFT code", "known_error": "In our tests on 61 crystals, our DFT code and VASP agreed within 0.05 eV on a centre and 1 point on a share nine times in ten, but another choice of orbitals often changes a share by 10 to 60% of itself, and typically moves a centre by 0.1 eV, or by 0.3 for an early metal's d and 0.7 for a metal's p."}, "notes": ["Our DFT code projects the states on free atoms' orbitals, made orthogonal by Löwdin's method, and our own script averages over energy, so counts and shares are approximate.", "A shell's centre is the mean energy of the middle 80% of its filled states, over all its element's atoms, and its marks are the means around their 10% and 90% points. Its count includes its share of the bonds, so a formally empty shell has one too.", "Energies are from the Fermi level, and states are counted down to −12 eV, or −17 for Ba 5p, Bi 6s, Bi 6p and P 3p. A shell may have gaps between its marks, so its centre is a mean and needn't be a level. Weight in a distant band can pull a mark far out, and the centre too.", "Densities of states are of both spins, and are converged to about 5%, except beside narrow peaks and in dips. Those at the Fermi level are averaged over about 0.1 eV, so beside a steep edge they take in its tail.", "The rest of the states lies in shells that aren't named, such as most elements' outer s, or in no orbital, as between the atoms. Most metals' empty p shells aren't projected on, so their neighbours' counts and shares take in part of that weight.", "The empty d shell of Ba is projected on for the shares, and not for the counts.", "The d shell of Ba is wide enough to take in part of the neighbours' states, so its weight at the Fermi level can be too high.", "These states are calculated without spin–orbit coupling, which would split Ba 5p and Bi 6p."], "values": {"filled_shells": {"Ba 5p": {"electrons_per_atom": 6.0, "centre_eV": -13.71, "lower_mark_eV": -13.9, "upper_mark_eV": -13.1}, "Ag 4d": {"electrons_per_atom": 9.8, "centre_eV": -4.88, "lower_mark_eV": -5.6, "upper_mark_eV": -3.6}, "Bi 6s": {"electrons_per_atom": 1.9, "centre_eV": -11.02, "lower_mark_eV": -12.7, "upper_mark_eV": -5.3}, "Bi 6p": {"electrons_per_atom": 3.6, "centre_eV": -2.95, "lower_mark_eV": -6.7, "upper_mark_eV": -0.7}, "P 3p": {"electrons_per_atom": 4.5, "centre_eV": -2.6, "lower_mark_eV": -5.6, "upper_mark_eV": -0.7}}, "states_at_the_fermi_level_per_eV_per_atom": 0.24, "mean_states_per_eV_per_atom_in_ranges_from_the_fermi_level": {"−1.5 to 0 eV": 0.48, "−0.3 to 0 eV": 0.28, "0 to 0.3 eV": 0.18, "0 to 1.5 eV": 0.14}, "shares_at_the_fermi_level_percent": {"Bi 6p": 40, "P 3p": 29, "Ag 4d": 11, "Ba 5d": 10, "Bi 6s": 4, "the rest": 6}, "states_at_the_fermi_level_per_eV_per_atom_of_its_element": {"Ba 5d": 0.12, "Ag 4d": 0.065, "Bi 6s": 0.048, "Bi 6p": 0.49, "P 3p": 0.35}}, "structure": {"origin_choice": 2, "cell": {"a": 4.65, "c": 11.474}, "sites": [["Ba", "2c", 0.25, 0.25, 0.2159], ["Ag", "2a", 0.75, 0.25, 0], ["Ag", "2c", 0.25, 0.25, 0.6659], ["Bi", "2b", 0.75, 0.25, 0.5], ["P", "2c", 0.25, 0.25, 0.8797]], "relaxed_in": "r²SCAN+rVV10", "starting_structure": "a calculated one from the Open Quantum Materials Database"}, "ground_state": {"method": "r²SCAN+rVV10", "program": "our DFT code", "energy_above_hull_meV_per_atom": 37, "magnetic_order": "none"}, "notes_on_the_results": {"notes": ["Within 1.5 eV of the Fermi level the density of states, per eV and atom and averaged over about 0.1 eV, is highest (0.75) at the lower end of that range. Within 1.5 eV of the Fermi level it is lowest (0.096) at +0.80 eV."]}, "run_times": {"this_property": ["Our DFT code, r²SCAN+rVV10 single point with density of states, 2 runs (10 atoms, 192 k-points, 1,176-point k-mesh for the density of states): 25 to 29 s each on 16 vCPUs (AMD EPYC).", "Of these, the runs added for the analysis of the shells (methods run: r²SCAN+rVV10) used 6.7 vCPU-minutes.", "Of these, the runs added for the analysis of the Fermi level (methods run: r²SCAN+rVV10) used 7.7 vCPU-minutes.", "A calculation may also rest on runs that weren't added for it."]}}